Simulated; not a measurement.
{"formula": "Ga2SbAs", "space_group": "I-42d", "property": "point defect", "of": {"defect": "O on As's site"}, "method": {"name": "HSE06 supercell at one k-point, with the atoms held where r²SCAN+rVV10 left them after a search in PBEsol, and corrected for its size", "program": "VASP 6.6.1, with our DFT code for the band gap and the permittivities, our DFT code for the step to the valence-band top, and pydefect 0.10.1 for the correction", "known_error": "Twenty donors' levels were 0.13 eV from measured ones on average, but the eight deeper than 0.1 eV were 0.3 off and the worst 1.2. Any check of this hybrid's levels against measurement, here or in the notes, used r²SCAN's step from the supercell's highest filled level to the valence-band top. None was repeated with the hybrid's own step, which is used here. That step is calculated in our DFT code, and is taken to be the same in VASP."}, "notes": ["Charges from +1 to −3 were calculated, in a supercell of 48 atoms whose images lie 11.0 Å apart. There, at one mean-value k-point, away from Γ, VASP relaxed 17 defect structures with PBEsol, and then, with r²SCAN+rVV10, the best at each charge that the defect held. A relaxation stops, often at its first step in the second functional, once it is predicted to gain under 4 meV more in the first or 8 meV in the second, and that gain is counted. One that runs out of steps may have up to 50 meV left. The size correction (after Kumagai and Oba) uses a static permittivity of 15.0 to 15.2 by axis.", "Only the nearest neighbours are listed, so longer bonds may be left out.", "The remaining notes are on the crystal's structure and ground state.", "Without spin–orbit coupling, a narrow gap in r²SCAN+rVV10 of a compound of Sb, Te, Hg or Tl can be too wide as well as too narrow.", "With spin–orbit coupling a gap in r²SCAN+rVV10 is usually too narrow, so it needn't be nearer the real one than the gap without."], "values": {"host_band_gap_eV": 1.07, "stable_charges": [1, -1], "transition_levels": [{"charges": "+1/-1", "above_valence_band_eV": 0.42, "below_conduction_band_eV": 0.64}]}, "structure": {"cell": {"a": 5.88, "c": 11.717}, "sites": [["Ga", "8d", 0.2749, 0.25, 0.125], ["Sb", "4a", 0, 0, 0], ["As", "4b", 0, 0, 0.5]], "relaxed_in": "r²SCAN+rVV10", "starting_structure": "a calculated one from the Alexandria database"}, "ground_state": {"method": "r²SCAN+rVV10", "program": "our DFT code", "energy_above_hull_meV_per_atom": 17, "magnetic_order": "none"}, "notes_on_the_results": {"notes": ["VASP then ran HSE06 on four of the defect's structures and on the perfect cell, with the atoms held. Those are the states that were stable in r²SCAN or might become so, and the hybrid hasn't tested any other charge. The valence-band top is the perfect cell's highest level, moved by HSE06's own step from its k-point to the true top, and the gap of 1.1 eV is HSE06's by our DFT code. These values leave out spin–orbit coupling, which narrows the ground state's gap by 0.15 eV. The step from the perfect cell's highest filled level to the valence-band top is 0.28 eV, by two HSE06 runs in our DFT code on r²SCAN+rVV10's structures: the perfect supercell at its one k-point, and the crystal's own cell on a k-mesh. Having only one k-point shifts that level, usually downwards through the exact exchange, and counting the step from it cancels that error.", "As the Fermi level rises through the gap, the defect's charge goes from +1 to −1. (+1/−1) lies 0.42 eV above the valence-band top and 0.64 eV below the conduction-band bottom. It takes more than one electron at once (negative U), and there the charge 0 lies 0.15 eV higher.", "Counting from the valence-band top, the study from r²SCAN+rVV10's energies, in the same gap, has (+1/−1) at 0.33 eV.", "At a charge of +1, it has 4 Ga at 2.14 to 2.17 Å, where As had 4 Ga at 2.46 Å. At a charge of −1, it has 3 Ga at 1.93 to 2.09 Å, where As had 4 Ga at 2.46 Å (of which 1 Ga is now 3.16 Å away), and lies 0.8 Å off the site, and one Ga atom has moved 1.0 Å towards the defect's site."]}, "run_times": {"this_property": ["Our DFT code, r²SCAN single point, 2 runs (8 atoms): 12 s (200 k-points) and 13 s (75 k-points) on 4 vCPUs.", "Our DFT code, r²SCAN single point with band energies, 3 runs (8 atoms): from 8 s (5×5×5 k-mesh, bands at 4 k-points) to 15 s (147 k-points, bands at 3 k-points) on 4 vCPUs (Intel Xeon), summing to 37 s.", "Our DFT code, HSE06 single point with band energies (8 atoms, 75 k-points, bands at 2 k-points): 61 s on 16 vCPUs (AMD EPYC).", "Our DFT code, r²SCAN DFPT Γ-point phonons, permittivity and Born charges with their ground state (8 atoms, 200 k-points, further k-points of its own for the field's response): 78 s on 16 vCPUs (AMD EPYC).", "pydefect, finite-size charge corrections, 21 runs: 2 to 4 s each on 4 vCPUs, summing to 51 s.", "Our DFT code, HSE06 single point of the perfect supercell for the step to the valence-band top (48 atoms, 1 k-point): 24 s on 16 vCPUs (Intel Xeon).", "Our DFT code, HSE06 single point with band edges for the step to the valence-band top (8 atoms, 125 k-points): 50 s on 16 vCPUs (Intel Xeon).", "Its runs, timed or not, include those on the perfect crystal, and the semilocal search for the defect's structures."]}}